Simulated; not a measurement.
{"series": "Core levels after adsorption of compounds of Ti on bare Cu(111)", "what_changes": "the ligands", "about": "These values are gathered from the members' own records, and the series may have further members that aren't given here. A pair of members is compared in the methods that have both. The methods disagree on it if two put it in opposite orders, each by more than any stated margin, and it's otherwise too close to tell if one is within that margin. Signs are counted likewise. A percentage is null where the mean size is within the margin. Agreement between methods doesn't show that they're right.", "quantities": [{"quantity": "Ti 2p3/2 binding energy from the Fermi level, in eV", "methods_and_checks": ["Plane-wave PAW DFT in VASP 6.6.1, as the difference of total energies with and without a core hole, corrected on a surface for the hole's periodic images. Each functional takes the same structure, which r²SCAN+rVV10 in our DFT code relaxed, mostly from a learned potential's proposal. Each element's binding energies are tied to one measured line, so the functionals' agreement on their size shows little, and it's their changes between members that test them. The runs have a frozen core, and on our test molecules r²SCAN's 2p shifts of Al, Si, P and S were on average 6 to 7% larger than all-electron PySCF's, by up to 0.6 eV, and some metals' were off by as large a share or more. A small shift whose initial- and final-state parts nearly cancel can be off by a larger one. A member with unlike atoms of an element gives the sort that its note names. Unless the quantity names an element, that atom can be of another element from one member to the next, as the one that binds comes first. Outside metals each face has its own zero, its vacuum level, so a change of binding energy between faces includes that of their potentials, and spectra wouldn't show it as it stands. Members can differ in their site and coverage, and their own records have the known errors."], "members": [{"member": "TiBr4", "note": "2p3/2 of Ti in TiBr4, bonded to 4 Br, and to 3 Cu of the surface; its own record has a doubt; its sort is unchecked against measurements. The runs have no spin, and for such a Ti cases with and without spin compare poorly.", "RPBE": 454.78, "PBEsol": 454.79}, {"member": "Ti(OMe)4", "note": "2p3/2 of Ti in Ti(OMe)4, bonded to 4 O, and to Cu of the surface; its own record has a doubt; its sort is unchecked against measurements. The runs have no spin, and for such a Ti cases with and without spin compare poorly.", "RPBE": 456.1, "PBEsol": 456.05}, {"member": "Ti(NMe2)4", "note": "2p3/2 of Ti in Ti(NMe2)4, bonded to 4 N, and to Cu of the surface; its own record has a doubt; its sort is unchecked against measurements. The runs have no spin, and for such a Ti cases with and without spin compare poorly.", "RPBE": 455.42, "PBEsol": 455.34}, {"member": "Ti(OiPr)4", "note": "2p3/2 of Ti in Ti(OiPr)4, bonded to 4 O; its own record has a doubt; its sort is unchecked against measurements. The runs have no spin, and for such a Ti cases with and without spin compare poorly.", "RPBE": 456.25, "PBEsol": 456.22}]}, {"quantity": "shift of the named atom's line from the free molecule's, in eV", "methods_and_checks": ["Plane-wave PAW DFT in VASP 6.6.1, as the difference of total energies with and without a core hole, corrected on a surface for the hole's periodic images. Each functional takes the same structure, which r²SCAN+rVV10 in our DFT code relaxed, mostly from a learned potential's proposal. Each element's binding energies are tied to one measured line, so the functionals' agreement on their size shows little, and it's their changes between members that test them. The runs have a frozen core, and on our test molecules r²SCAN's 2p shifts of Al, Si, P and S were on average 6 to 7% larger than all-electron PySCF's, by up to 0.6 eV, and some metals' were off by as large a share or more. A small shift whose initial- and final-state parts nearly cancel can be off by a larger one. A member with unlike atoms of an element gives the sort that its note names. Unless the quantity names an element, that atom can be of another element from one member to the next, as the one that binds comes first. Outside metals each face has its own zero, its vacuum level, so a change of binding energy between faces includes that of their potentials, and spectra wouldn't show it as it stands. Members can differ in their site and coverage, and their own records have the known errors."], "members": [{"member": "TiBr4", "note": "2p3/2 of Ti in TiBr4, bonded to 4 Br, and to 3 Cu of the surface; counted from free TiBr4's Ti bonded to 4 Br; its own record has a doubt; its sort is unchecked against measurements. The runs have no spin, and for such a Ti cases with and without spin compare poorly.", "RPBE": -4.35, "PBEsol": -4.04}, {"member": "Ti(OMe)4", "note": "2p3/2 of Ti in Ti(OMe)4, bonded to 4 O, and to Cu of the surface; counted from free Ti(OMe)4's Ti bonded to 4 O; its own record has a doubt; its sort is unchecked against measurements. The runs have no spin, and for such a Ti cases with and without spin compare poorly.", "RPBE": -1.66, "PBEsol": -1.34}, {"member": "Ti(NMe2)4", "note": "2p3/2 of Ti in Ti(NMe2)4, bonded to 4 N, and to Cu of the surface; counted from free Ti(NMe2)4's Ti bonded to 4 N; its own record has a doubt; its sort is unchecked against measurements. The runs have no spin, and for such a Ti cases with and without spin compare poorly.", "RPBE": -0.36, "PBEsol": -0.05}, {"member": "Ti(OiPr)4", "note": "2p3/2 of Ti in Ti(OiPr)4, bonded to 4 O; counted from free Ti(OiPr)4's Ti bonded to 4 O; its own record has a doubt; its sort is unchecked against measurements. The runs have no spin, and for such a Ti cases with and without spin compare poorly.", "RPBE": -1.14, "PBEsol": -0.84}]}, {"quantity": "shift from the substrate's own line, of a surface atom that the species has changed, in eV", "methods_and_checks": ["Plane-wave PAW DFT in VASP 6.6.1, as the difference of total energies with and without a core hole, corrected on a surface for the hole's periodic images. Each functional takes the same structure, which r²SCAN+rVV10 in our DFT code relaxed, mostly from a learned potential's proposal. Each element's binding energies are tied to one measured line, so the functionals' agreement on their size shows little, and it's their changes between members that test them. The runs have a frozen core, and on our test molecules r²SCAN's 2p shifts of Al, Si, P and S were on average 6 to 7% larger than all-electron PySCF's, by up to 0.6 eV, and some metals' were off by as large a share or more. A small shift whose initial- and final-state parts nearly cancel can be off by a larger one. A member with unlike atoms of an element gives the sort that its note names. Unless the quantity names an element, that atom can be of another element from one member to the next, as the one that binds comes first. Outside metals each face has its own zero, its vacuum level, so a change of binding energy between faces includes that of their potentials, and spectra wouldn't show it as it stands. Members can differ in their site and coverage, and their own records have the known errors."], "members": [{"member": "TiBr4", "note": "2p3/2 of surface Cu bonded to 9 Cu, and to Ti of the species; its sort is unchecked against measurements", "r²SCAN": 0.43, "RPBE": 0.41, "PBEsol": 0.4}, {"member": "Ti(OMe)4", "note": "2p3/2 of surface Cu bonded to 9 Cu, and to O of the species; its sort is unchecked against measurements", "r²SCAN": -0.28, "RPBE": -0.28, "PBEsol": -0.28}, {"member": "Ti(NMe2)4", "note": "2p3/2 of surface Cu bonded to 9 Cu, and to N of the species; its sort is unchecked against measurements", "r²SCAN": -0.22, "RPBE": -0.22, "PBEsol": -0.23}, {"member": "Ti(OiPr)4", "note": "2p3/2 of surface Cu bonded to 9 Cu, and to O of the species; its sort is unchecked against measurements", "r²SCAN": -0.25, "RPBE": -0.27, "PBEsol": -0.28}], "agreement": {"margin": 0.1, "all methods": {"on_each_member's_sign": {"agree": 4, "disagree": 0}, "on_each_pair's_order": {"agree": 3, "disagree": 0, "too_close_to_tell": 3}}, "RPBE against r²SCAN": {"on_each_member's_sign": {"agree": 4, "disagree": 0}, "on_each_pair's_order": {"agree": 3, "disagree": 0, "too_close_to_tell": 3}, "mean_difference": -0.01, "mean_absolute_difference_as_percent_of_the_mean_size": 3.4, "mean_absolute_difference_in_changes_between_members_as_percent_of_their_mean_size": 3.7}, "PBEsol against r²SCAN": {"on_each_member's_sign": {"agree": 4, "disagree": 0}, "on_each_pair's_order": {"agree": 3, "disagree": 0, "too_close_to_tell": 3}, "mean_difference": -0.0175, "mean_absolute_difference_as_percent_of_the_mean_size": 5.9, "mean_absolute_difference_in_changes_between_members_as_percent_of_their_mean_size": 5.1}}}, {"quantity": "O 1s binding energy from the Fermi level, in eV", "methods_and_checks": ["Plane-wave PAW DFT in VASP 6.6.1, as the difference of total energies with and without a core hole, corrected on a surface for the hole's periodic images. Each functional takes the same structure, which r²SCAN+rVV10 in our DFT code relaxed, mostly from a learned potential's proposal. Each element's binding energies are tied to one measured line, so the functionals' agreement on their size shows little, and it's their changes between members that test them. The runs have a frozen core, and on our test molecules r²SCAN's 2p shifts of Al, Si, P and S were on average 6 to 7% larger than all-electron PySCF's, by up to 0.6 eV, and some metals' were off by as large a share or more. A small shift whose initial- and final-state parts nearly cancel can be off by a larger one. A member with unlike atoms of an element gives the sort that its note names. Unless the quantity names an element, that atom can be of another element from one member to the next, as the one that binds comes first. Outside metals each face has its own zero, its vacuum level, so a change of binding energy between faces includes that of their potentials, and spectra wouldn't show it as it stands. Members can differ in their site and coverage, and their own records have the known errors."], "members": [{"member": "Ti(OMe)4", "note": "1s of O in Ti(OMe)4, bonded to C and Ti, and to Cu of the surface; its sort is unchecked against measurements", "r²SCAN": 531.63, "RPBE": 531.58, "PBEsol": 531.69}, {"member": "Ti(OiPr)4", "note": "1s of O in Ti(OiPr)4, bonded to C and Ti, and to Cu of the surface; its sort is unchecked against measurements", "r²SCAN": 531.67, "RPBE": 531.6, "PBEsol": 531.69}], "agreement": {"margin": 0.1, "all methods": {"on_each_member's_sign": {"agree": 2, "disagree": 0}, "on_each_pair's_order": {"agree": 0, "disagree": 0, "too_close_to_tell": 1}}, "RPBE against r²SCAN": {"on_each_member's_sign": {"agree": 2, "disagree": 0}, "on_each_pair's_order": {"agree": 0, "disagree": 0, "too_close_to_tell": 1}, "mean_difference": -0.06, "mean_absolute_difference_as_percent_of_the_mean_size": 0.0, "mean_absolute_difference_in_changes_between_members_as_percent_of_their_mean_size": null}, "PBEsol against r²SCAN": {"on_each_member's_sign": {"agree": 2, "disagree": 0}, "on_each_pair's_order": {"agree": 0, "disagree": 0, "too_close_to_tell": 1}, "mean_difference": 0.04, "mean_absolute_difference_as_percent_of_the_mean_size": 0.0, "mean_absolute_difference_in_changes_between_members_as_percent_of_their_mean_size": null}}}, {"quantity": "C 1s binding energy from the Fermi level, in eV", "methods_and_checks": ["Plane-wave PAW DFT in VASP 6.6.1, as the difference of total energies with and without a core hole, corrected on a surface for the hole's periodic images. Each functional takes the same structure, which r²SCAN+rVV10 in our DFT code relaxed, mostly from a learned potential's proposal. Each element's binding energies are tied to one measured line, so the functionals' agreement on their size shows little, and it's their changes between members that test them. The runs have a frozen core, and on our test molecules r²SCAN's 2p shifts of Al, Si, P and S were on average 6 to 7% larger than all-electron PySCF's, by up to 0.6 eV, and some metals' were off by as large a share or more. A small shift whose initial- and final-state parts nearly cancel can be off by a larger one. A member with unlike atoms of an element gives the sort that its note names. Unless the quantity names an element, that atom can be of another element from one member to the next, as the one that binds comes first. Outside metals each face has its own zero, its vacuum level, so a change of binding energy between faces includes that of their potentials, and spectra wouldn't show it as it stands. Members can differ in their site and coverage, and their own records have the known errors."], "members": [{"member": "Ti(OMe)4", "note": "1s of C in Ti(OMe)4, bonded to 3 H and O; its own record has a doubt; its sort is unchecked against measurements. With a hole in every cell the work function is under 2 eV, so the species probably draws too many electrons.", "r²SCAN": 286.91, "RPBE": 286.85, "PBEsol": 286.77}, {"member": "Ti(NMe2)4", "note": "1s of C in Ti(NMe2)4, bonded to 3 H and N; its sort is unchecked against measurements", "r²SCAN": 285.69, "RPBE": 285.67, "PBEsol": 285.59}, {"member": "Ti(OiPr)4", "note": "1s of C in Ti(OiPr)4, bonded to H, O and 2 C; the mean of 3 at 286.45 and 1 at 287.95 in r²SCAN; its own record has a doubt; its sort is unchecked against measurements. With a hole in every cell the work function is under 2 eV, so the species probably draws too many electrons.", "r²SCAN": 286.83, "RPBE": 286.77, "PBEsol": 286.74}], "agreement": {"margin": 0.1, "all methods": {"on_each_member's_sign": {"agree": 3, "disagree": 0}, "on_each_pair's_order": {"agree": 2, "disagree": 0, "too_close_to_tell": 1}}, "RPBE against r²SCAN": {"on_each_member's_sign": {"agree": 3, "disagree": 0}, "on_each_pair's_order": {"agree": 2, "disagree": 0, "too_close_to_tell": 1}, "mean_difference": -0.0467, "mean_absolute_difference_as_percent_of_the_mean_size": 0.0, "mean_absolute_difference_in_changes_between_members_as_percent_of_their_mean_size": 3.3}, "PBEsol against r²SCAN": {"on_each_member's_sign": {"agree": 3, "disagree": 0}, "on_each_pair's_order": {"agree": 2, "disagree": 0, "too_close_to_tell": 1}, "mean_difference": -0.11, "mean_absolute_difference_as_percent_of_the_mean_size": 0.0, "mean_absolute_difference_in_changes_between_members_as_percent_of_their_mean_size": 4.1}}}]}